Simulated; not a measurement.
{"formula": "Rb2PuCl6", "space_group": "P6_3mc", "property": "magnetic ground state among collinear orders", "method": {"name": "r²SCAN+rVV10", "program": "dft", "known_error": "On compounds of Ce, Yb and the actinides in our tests, it told rightly whether a magnet has a net moment or is an antiferromagnet in 29 of 41, and gave moments to 30 of 43 that have no magnetic order."}, "notes": ["The moments are spins alone, and a site's is that within a sphere whose radius is about 0.4 of its atom's shortest bond.", "The values with spin–orbit coupling rest on a further run, with no atom moved and the spins started along c. All the others leave it out.", "A partly filled 5f shell has several states in r²SCAN, and a calculation can end in one that is up to 0.1 eV per atom above the lowest, with another gap and another ranking of the magnetic orders.", "The moments on plutonium are the spins alone, without the orbital moment, which opposes the spin and is usually as large or larger. The real moments on plutonium, and their order, may be quite different, or they may vanish.", "r²SCAN puts the filled 5f levels of plutonium too high and the empty ones too low, so the real gap may be much wider than r²SCAN's, as it was by 1.5 to 2 eV in our tests of three dioxides."], "caution": "Some of these results are doubtful; see the notes after them.", "structure": {"cell": {"a": 7.292, "c": 11.59}, "sites": [["Rb", "2a", 0, 0, 0], ["Rb", "2b", "1/3", "2/3", 0.2487], ["Pu", "2b", "1/3", "2/3", 0.8659], ["Cl", "6c", 0.1592, 0.8408, 0.748], ["Cl", "6c", 0.5001, 0.4999, 0.9958]], "relaxed_in": "r²SCAN+rVV10", "starting_structure": "a calculated one from the Materials Project"}, "values": {"magnetic_order": "ferromagnetic", "kind_of_order_is_decided_in_this_method": false, "net_moment_μB_per_formula_unit": 4.0, "magnetisation_T": 0.17, "site_moments_μB": {"Pu": 3.85}, "with_spin_orbit": {"sizes_of_spin_moments_μB": {"Pu": 3.65}, "net_spin_moment_μB_per_formula_unit": 3.84}, "without_it_on_the_same_k_points": {"sizes_of_spin_moments_μB": {"Pu": 3.85}, "net_spin_moment_μB_per_formula_unit": 4.0}, "list_of_orders_from_another_structure_or_filling": [{"order": "spins opposed in 1/3 of the Pu–Pu pairs at 7.15 Å and 2/3 at 7.28 Å", "energy_meV_per_magnetic_atom": -184}, {"order": "spins opposed in 2/3 of the Pu–Pu pairs at 7.15 Å and 2/3 at 7.28 Å", "energy_meV_per_magnetic_atom": -184}, {"order": "spins opposed in half of the Pu–Pu pairs at 7.15 Å and 2/3 at 7.28 Å", "energy_meV_per_magnetic_atom": -184}, {"order": "parallel spins", "energy_meV_per_magnetic_atom": 0}, {"order": "spins opposed in all of the Pu–Pu pairs at 7.15 Å and none at 7.28 Å", "energy_meV_per_magnetic_atom": 0.5}]}, "ground_state": {"method": "r²SCAN+rVV10", "program": "dft", "energy_above_hull_meV_per_atom": 0}, "notes_on_the_results": {"notes": ["By their coarse meshes of k-points, the list's energies can be several meV off.", "The magnetic order is undecided, since the lowest states are too close to rank with confidence. One of them has opposed spins and no net moment, and the values are for another.", "This is the lowest state found from six collinear starts. The list's distances and energies, per Pu, are from rougher runs with fewer k-points, on the structure to which parallel spins first relaxed. With the two compared states relaxed and with the full k-points, the best other state lies 0.2 meV per Pu higher. The list leaves out further states, from +0.3 up.", "Parallel spins gain 192 meV per Pu by a distortion that changes the crystal's symmetry, to which an opposed order led, and the comparison allows for that. Much of that gain may come from another filling of the f orbitals, and not from the atoms' moves.", "A distortion to a lower symmetry strains the crystal by up to 0.7% and shifts atoms by up to 0.02 Å, which is averaged out in the structure that is given.", "The list is from before parallel spins gained 192 meV per Pu, so its differences hold much of that gain, and aren't couplings of the spins."]}}